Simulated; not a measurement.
{"formula": "PbBr3", "space_group": "C2/m", "property": "relaxed structure and formation energy", "method": {"name": "r²SCAN+rVV10", "program": "dft"}, "notes": ["A learned potential took the relaxation's first steps, and DFT finished it. No distortion of lower symmetry was looked for, except any that an order of spins or orbitals brings, so the crystal may be unstable against one.", "The values with spin–orbit coupling rest on a further run, with no atom moved. All the others leave it out. In our tests on four compounds of Pb, formation energies lay 0.12 eV per atom below measured enthalpies on average without the coupling, and 0.03 below with it.", "The hull is built from a list of measured and predicted phases of these elements, in the same method. Most of those were relaxed by a learned potential and then loosely by DFT, which in a few left the potential's cell as it was.", "Without spin–orbit coupling, which lowers free atoms of Tl, Pb, Bi and Po, the cohesive energy is too high.", "A label such as Br1 counts that element's sites, in the structure's order.", "The formation energy is relative to fcc Pb and solid Br₂.", "Our list of phases has no other structure of this formula, so none was compared.", "The gap of a halide in r²SCAN+rVV10 is typically 25 to 35% too narrow, by our tests.", "With spin–orbit coupling a gap in r²SCAN+rVV10 is usually too narrow, so it needn't be nearer the real one than the gap without."], "structure": {"cell": {"a": 13.334, "b": 4.394, "c": 10.734, "beta": 116.72}, "sites": [["Pb", "4i", 0.2082, 0, 0.3025], ["Br", "4i", 0.0563, 0, 0.9362], ["Br", "4i", 0.173, 0, 0.7615], ["Br", "4i", 0.3909, 0, 0.5822]], "relaxed_in": "r²SCAN+rVV10", "before_relaxation": {"source": "a calculated one from the Alexandria database", "space_group": "P-1", "cell": {"a": 4.579, "b": 7.121, "c": 10.391, "alpha": 97.66, "beta": 102.38, "gamma": 108.68}, "sites": [["Pb", "2i", 0.0994, 0.3871, 0.3042], ["Br", "2i", 0.1234, 0.6751, 0.0684], ["Br", "2i", 0.1927, 0.31, 0.5768], ["Br", "2i", 0.4192, 0.092, 0.2364]]}}, "values": {"formation_energy_eV_per_atom": -0.745, "energy_above_hull_meV_per_atom": 47, "cohesive_energy_eV_per_atom": 2.63, "band_gap_eV": 1.99, "gap_is_direct": false, "least_direct_gap_eV": 2.06, "density_g_per_cm3": 5.28, "volume_Å3_per_atom": 35.11, "magnetic_order": "none", "formation_energy_with_spin_orbit_eV_per_atom": -0.676, "band_gap_with_spin_orbit_eV": 1.88, "least_direct_gap_with_spin_orbit_eV": 1.97, "dimensions_of_bonding": 3, "is_polar": false, "nearest_neighbours_Å": {"Br–Br": 2.44, "Pb–Br": 2.89}, "neighbours": {"Pb": "7 Br at 2.89 to 3.52 Å", "Br1": "2 Br at 2.44 and 2.93 Å (175° apart) and 2 Pb at 3.30 and 3.52 Å", "Br2": "1 Br at 2.93 Å and 2 Pb at 2.96 Å", "Br3": "3 Pb (1 at 2.89 and 2 at 3.09 Å)"}, "lowest_mixture_of_other_formulas": [{"formula": "PbBr2", "space_group": "Pnma", "share_of_atoms": 0.75, "formation_energy_eV_per_atom": -1.055, "structure_is_from": "the Materials Project"}, {"formula": "Br2", "share_of_atoms": 0.25}], "energy_above_that_mixture_meV_per_atom": 47}, "notes_on_the_results": {"notes": ["The crystal's relaxation began in space group P-1 with 8 atoms in the primitive cell, and ended within 0.03 Å of the higher symmetry of space group C2/m.", "Through its 7 Br, Pb shares edges with 5 Pb.", "The relaxed crystal is itself among the listed phases, one from Alexandria.", "No moments survive from a start with parallel spins.", "The band gap is indirect, from a point near k = (0.07, 0.18, −0.32) to a point near k = (0.04, 0.37, −0.5). The least direct gap lies at a point near k = (0.08, 0.35, −0.42). Here k is in the reciprocal axes of the conventional cell."], "on_the_method": {"known_error": "On compounds with a large volume per atom in our tests, it missed measured formation enthalpies by 0.06 eV per atom and volumes by 1.7% on average. Its competing phases and elements may have used any of our builds. Put on one zero, their energies agreed within 0.13 meV per atom in nine of ten, but about one magnetic run in fifty ended in another state."}}, "run_times": {"relaxation_and_ground_state": ["The learned potential PET-MAD, first guess at the structure, which DFT may not use (8 atoms): 10 s on 4 vCPUs (AMD EPYC).", "r²SCAN+rVV10 single point, 2 runs (8 atoms): 7 s (24 k-points) and 23 s (32 k-points, spin-polarised) on 4 vCPUs (Intel Xeon).", "r²SCAN+rVV10 relaxation, 2 runs (8 atoms): 10 s (32 k-points, 11 steps) and 27 s (160 k-points, 9 steps) on 16 vCPUs (Intel Xeon).", "r²SCAN+rVV10 single point with band energies, 3 runs (8 atoms, 40 k-points): from 5 s (bands at 106 k-points) to 13 s (bands at 102 k-points) on 16 vCPUs (Intel Xeon), summing to 25 s.", "r²SCAN+rVV10 single point with band energies (8 atoms, 40 k-points, bands at 15 k-points): 19 s on 4 vCPUs (Intel Xeon).", "r²SCAN+rVV10+SOC single point with band energies, 2 runs (8 atoms, 24 k-points): 5 s (bands at 16 k-points) and 16 s (with a search for the band edges over many further k-points) on 16 vCPUs.", "Together these used 26 vCPU-minutes."]}}